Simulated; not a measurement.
{"formula": "Mg2C", "space_group": "Fm-3m", "property": "shifts of the vibrations at Γ with pressure", "method": {"name": "harmonic modes at Γ, from force constants by perturbation theory in r²SCAN, in cells with 2% less and more volume, with the shape and atoms relaxed", "program": "The DFT code, with our own scripts for the modes and their slopes", "known_error": "In our tests on 14 insulators without moments, half of 62 measured slopes, all under 10 cm⁻¹ per GPa, were met within 0.4, and nine in ten within 1.1."}, "notes": ["A Grüneisen parameter is −d ln ν/d ln V, and a slope is that times the frequency over the bulk modulus, both at zero pressure and 0 K.", "Polar modes are taken at their transverse frequencies.", "In our tests, two codes' Grüneisen parameters differed by up to 0.15 for lines above 170 cm⁻¹, and mostly by up to 0.4 for those from 90 to 150, and none under 90 was compared.", "The remaining notes are on the crystal's structure and ground state.", "The gap in r²SCAN is typically 20 to 30% too narrow, by our tests."], "structure": {"cell": {"a": 5.422}, "sites": [["Mg", "8c", 0.25, 0.25, 0.25], ["C", "4a", 0, 0, 0]], "relaxed_in": "r²SCAN", "starting_structure": "a calculated one from the Materials Cloud three-dimensional crystals database, as copied in the data set Massive Atomic Diversity"}, "values": {"highest_mode_slope_cm-1_per_GPa": 8.2, "highest_mode_gruneisen_parameter": 1.95, "least_gruneisen_parameter_of_modes_from_50_cm-1": 1.1, "modes": [{"frequency_cm-1": 381, "symmetry": "T2g", "allowed_in": "Raman", "gruneisen_parameter": 1.1, "slope_cm-1_per_GPa": 4.3, "kinetic_energy_and_motion": "Mg 100%"}, {"frequency_cm-1": 415, "symmetry": "T1u", "allowed_in": "infrared", "gruneisen_parameter": 1.95, "slope_cm-1_per_GPa": 8.2, "kinetic_energy_and_motion": "C 80%, Mg 20%; stretches Mg–C"}], "bulk_modulus_GPa": 98}, "measured": ["Measured: bulk modulus 87 GPa (cubic)."], "ground_state": {"method": "r²SCAN", "program": "dft", "energy_above_hull_meV_per_atom": 161, "magnetic_order": "none"}, "notes_on_the_results": {"notes": ["A separate calculation of its harmonic spectrum, by frozen waves, found no imaginary mode at its own wavevectors."]}, "run_times": {"this_property": ["r²SCAN relaxation in a fixed cell, 3 runs (3 atoms, 1,024 k-points, 1 step): 4 to 6 s each on 4 vCPUs, summing to 15 s.", "r²SCAN DFPT Γ-point phonons with their ground state, 3 runs (3 atoms, 7×7×7 k-mesh): 7 s each on 4 vCPUs (AMD EPYC), summing to 21 s.", "Together these used 2.4 vCPU-minutes."]}}